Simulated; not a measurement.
{"material": "amorphous Si₀.₉Ti₀.₁O₁.₂₂N₀.₅₂ on 4H-SiC", "family": "amorphous insulators on GaN and silicon carbide", "design": {"channel": "4H-SiC", "host": "Si", "guest": "Ti", "share": 0.1, "nitrogen": 0.3}, "what": "one cell of amorphous Si₀.₉Ti₀.₁O₁.₂₂N₀.₅₂", "formula": "Ti4N22O51Si38", "method": "Quenched from the melt with the learned potential PET-MAD, which also gave the vibrations, and relaxed with its cell in r²SCAN (our DFT code). The gap with vibrations is from one snapshot, so its difference from the gap at rest is noisy. A gap is at Γ. It passes over one filled level for every 20 anions, and up to as many empty ones that are spread over fewer than ten atoms. The optical permittivity is from r²SCAN in VASP.", "check_against_measurements": {"summary": "Barriers for holes were compared with 18 photoemission values from three groups, mostly of simple oxides on GaN. A change of insulator within one group's values was 0.63 eV off, against 1.03 eV for predicting no change, but among the metal oxides alone it was hardly better than predicting no change. Barriers for electrons failed the same check (1.6 eV off, no better than no change), and oxynitrides, the interface's own dipole and the other properties are unchecked.", "properties": {"barrier for holes": {"bar": "missed, with an error in a change of 0.63 eV, where 0.5 was allowed and predicting no change gives 1.03", "least_change_taken_as_resolved": "0.65 eV"}}, "failed": {"barrier for electrons": "an error in a change of 1.63 eV, against a bar of 0.50 and 1.60 for predicting no change"}}, "known_limit": "Against 12 measured cases on GaN and SiC, ten of this method's conduction edges were within about 0.8 eV, as often high as low. MgO's was about 3 eV too low, and that of an oxide of Al and Ti 1.5 eV too high. So a change in the barrier for electrons between insulators was no better than predicting none.", "caveats": ["By our own rule, a cell is partly crystallised if its cations' strongest Bragg peak is over half a perfect crystal's. Glassy ones have 0.15 to 0.4 of it, and some lie between.", "The hybrid's gaps of these glasses can miss those of real films by about 2 eV either way. Silica's is 9.9 eV against a measured 8.9 (Afanas'ev and Stesmans, 2000), and MgO's barriers on GaN are 2.3 eV for holes and 0.1 for electrons, against a measured 1.2 and 2.8 (Supardan and colleagues, 2019)."], "quench_ps": 13.8, "partly_crystallised": false, "density_g_cm3": 2.377, "optical_permittivity_zz": 2.754, "gap_ev": {"r2scan": 2.977, "hse06": 4.073, "dielectric_dependent_pbe0": 5.891, "dielectric_dependent_pbe0_with_vibrations": 5.478}, "cations": {"Si": {"anions_around": 3.921, "median_bond_angstrom": 1.643}, "Ti": {"anions_around": 5.0, "median_bond_angstrom": 1.964}}, "largest_force_left_ev_angstrom": 0.024, "structure_from_learned_potential": {"lattice_angstrom": [[11.854, 0.0, 0.0], [0.0, 11.854, 0.0], [0.0, 0.0, 11.854]], "sites_fractional": [["N", 0.6239, 0.0357, 0.795], ["Si", 0.755, 0.8606, 0.0815], ["Si", 0.3018, 0.2609, 0.8036], ["O", 0.4511, 0.9217, 0.9034], ["O", 0.6844, 0.4093, 0.8874], ["N", 0.3537, 0.376, 0.8477], ["O", 0.4577, 0.8675, 0.1359], ["Si", 0.7077, 0.3544, 0.2163], ["O", 0.3836, 0.9897, 0.6702], ["N", 0.2954, 0.9987, 0.0417], ["N", 0.5868, 0.7314, 0.5813], ["O", 0.986, 0.0169, 0.3193], ["O", 0.8357, 0.9404, 0.1613], ["O", 0.8368, 0.9143, 0.5458], ["N", 0.5529, 0.8056, 0.3403], ["Si", 0.677, 0.5146, 0.4176], ["O", 0.3897, 0.3919, 0.5527], ["O", 0.7012, 0.2168, 0.2182], ["O", 0.8697, 0.5388, 0.9874], ["Ti", 0.0492, 0.6655, 0.6188], ["Si", 0.9567, 0.4153, 0.2282], ["Si", 0.1167, 0.0418, 0.3412], ["Si", 0.4352, 0.1224, 0.3636], ["O", 0.6418, 0.2648, 0.7359], ["Si", 0.6623, 0.3977, 0.7486], ["O", 0.5198, 0.1461, 0.6206], ["Si", 0.6049, 0.93, 0.8768], ["Si", 0.7453, 0.5212, 0.9306], ["Si", 0.3477, 0.3076, 0.2065], ["O", 0.0017, 0.2955, 0.2783], ["N", 0.5333, 0.5234, 0.4444], ["O", 0.1821, 0.6729, 0.6984], ["O", 0.4042, 0.4136, 0.2743], ["O", 0.168, 0.7531, 0.3576], ["N", 0.5265, 0.6009, 0.2161], ["Si", 0.9168, 0.6613, 0.0366], ["O", 0.8982, 0.6874, 0.4871], ["O", 0.1049, 0.5778, 0.5093], ["O", 0.3883, 0.6002, 0.6149], ["Si", 0.9199, 0.8222, 0.4894], ["N", 0.9685, 0.508, 0.3401], ["Si", 0.0447, 0.4639, 0.4599], ["N", 0.8214, 0.7671, 0.9904], ["O", 0.7334, 0.1081, 0.6002], ["Si", 0.6641, 0.1093, 0.294], ["N", 0.6191, 0.7909, 0.8356], ["N", 0.7219, 0.627, 0.3345], ["O", 0.9316, 0.5869, 0.6773], ["Si", 0.7421, 0.0093, 0.5093], ["Si", 0.8569, 0.4867, 0.616], ["Si", 0.5584, 0.5319, 0.0885], ["Si", 0.3691, 0.906, 0.7792], ["N", 0.5685, 0.4954, 0.6906], ["O", 0.6908, 0.3981, 0.345], ["O", 0.8326, 0.3938, 0.1773], ["Si", 0.1716, 0.7426, 0.0642], ["O", 0.2436, 0.1698, 0.885], ["Si", 0.8664, 0.961, 0.2927], ["Si", 0.1719, 0.8318, 0.474], ["O", 0.8899, 0.8346, 0.3501], ["O", 0.1689, 0.0525, 0.2173], ["O", 0.5692, 0.1474, 0.3846], ["O", 0.6803, 0.7836, 0.1685], ["N", 0.0614, 0.6574, 0.0079], ["O", 0.7942, 0.4132, 0.7084], ["Si", 0.633, 0.1332, 0.6983], ["Si", 0.3075, 0.7058, 0.6513], ["O", 0.3601, 0.318, 0.0733], ["O", 0.2149, 0.3004, 0.2356], ["O", 0.2457, 0.9515, 0.8234], ["O", 0.9045, 0.6672, 0.1756], ["O", 0.4204, 0.9885, 0.3302], ["Si", 0.5087, 0.9188, 0.2516], ["O", 0.953, 0.4145, 0.5491], ["Si", 0.3902, 0.1152, 0.614], ["O", 0.3389, 0.6057, 0.3575], ["Si", 0.4531, 0.5312, 0.3227], ["N", 0.2949, 0.2116, 0.672], ["O", 0.6178, 0.4114, 0.13], ["Si", 0.5802, 0.8205, 0.4794], ["O", 0.7575, 0.5156, 0.5256], ["O", 0.1829, 0.9564, 0.4221], ["O", 0.2818, 0.789, 0.5415], ["Ti", 0.8814, 0.6484, 0.3267], ["N", 0.1529, 0.3708, 0.4442], ["Si", 0.1248, 0.2829, 0.3356], ["O", 0.6061, 0.01, 0.2175], ["N", 0.6525, 0.6043, 0.0086], ["Si", 0.1648, 0.9813, 0.103], ["N", 0.1934, 0.6289, 0.1686], ["Si", 0.1264, 0.5401, 0.0721], ["O", 0.0997, 0.0351, 0.9912], ["O", 0.6184, 0.946, 0.5068], ["O", 0.1175, 0.8548, 0.1281], ["O", 0.4042, 0.1936, 0.252], ["O", 0.0395, 0.452, 0.1264], ["Si", 0.7045, 0.7115, 0.9151], ["Si", 0.476, 0.4966, 0.5808], ["Si", 0.346, 0.4204, 0.9803], ["Si", 0.3722, 0.8778, 0.0264], ["O", 0.2205, 0.4761, 0.0005], ["Si", 0.2324, 0.6552, 0.2957], ["N", 0.3954, 0.772, 0.7414], ["N", 0.0508, 0.8215, 0.5477], ["Ti", 0.2819, 0.2908, 0.5292], ["O", 0.7479, 0.6145, 0.8249], ["O", 0.4439, 0.5094, 0.0182], ["O", 0.1291, 0.1625, 0.3995], ["Ti", 0.5466, 0.6856, 0.7202], ["Si", 0.2217, 0.0419, 0.9239], ["O", 0.6684, 0.9316, 0.0021], ["N", 0.7701, 0.0401, 0.3675], ["Si", 0.6226, 0.7014, 0.2604], ["N", 0.293, 0.7669, 0.0026], ["N", 0.3552, 0.1542, 0.4765]]}, "structure_after_r2scan": {"lattice_angstrom": [[11.803, 0.125, -0.34], [0.125, 11.963, 0.18], [-0.34, 0.18, 11.804]], "sites_fractional": [["N", 0.6267, 0.0368, 0.8003], ["Si", 0.7477, 0.8608, 0.0873], ["Si", 0.2969, 0.2636, 0.8023], ["O", 0.445, 0.925, 0.9026], ["O", 0.6944, 0.4059, 0.8949], ["N", 0.3386, 0.38, 0.8478], ["O", 0.4508, 0.873, 0.1395], ["Si", 0.7047, 0.3562, 0.2208], ["O", 0.3924, 0.9953, 0.6693], ["N", 0.2846, 0.9999, 0.0307], ["N", 0.5994, 0.7289, 0.5871], ["O", 0.9809, 0.0187, 0.3204], ["O", 0.8274, 0.9429, 0.1644], ["O", 0.8418, 0.9052, 0.5514], ["N", 0.5557, 0.8068, 0.3425], ["Si", 0.684, 0.5121, 0.4221], ["O", 0.3911, 0.4044, 0.547], ["O", 0.6983, 0.2199, 0.2243], ["O", 0.8643, 0.5468, 0.9928], ["Ti", 0.0584, 0.6577, 0.6162], ["Si", 0.9525, 0.4178, 0.2283], ["Si", 0.1141, 0.0384, 0.3219], ["Si", 0.4348, 0.124, 0.3664], ["O", 0.6707, 0.2582, 0.741], ["Si", 0.6797, 0.3905, 0.7546], ["O", 0.5293, 0.1561, 0.6238], ["Si", 0.5977, 0.9321, 0.8792], ["Si", 0.7382, 0.5229, 0.9365], ["Si", 0.3457, 0.3136, 0.208], ["O", 0.0003, 0.295, 0.2729], ["N", 0.5411, 0.5235, 0.4463], ["O", 0.197, 0.6676, 0.6926], ["O", 0.4097, 0.4139, 0.2753], ["O", 0.1584, 0.7395, 0.3535], ["N", 0.5224, 0.604, 0.2164], ["Si", 0.9126, 0.6665, 0.0415], ["O", 0.9072, 0.6842, 0.4918], ["O", 0.1091, 0.5639, 0.5141], ["O", 0.4078, 0.6051, 0.6213], ["Si", 0.9245, 0.8188, 0.4913], ["N", 0.9631, 0.5013, 0.3455], ["Si", 0.0441, 0.4534, 0.467], ["N", 0.8113, 0.77, 0.9971], ["O", 0.7411, 0.0984, 0.607], ["Si", 0.6603, 0.1117, 0.2976], ["N", 0.6108, 0.7966, 0.8376], ["N", 0.7243, 0.6251, 0.3388], ["O", 0.947, 0.5811, 0.6832], ["Si", 0.7459, 0.0037, 0.515], ["Si", 0.8702, 0.4811, 0.6274], ["Si", 0.5489, 0.5351, 0.0901], ["Si", 0.3678, 0.9079, 0.7736], ["N", 0.5811, 0.4839, 0.6924], ["O", 0.6965, 0.3984, 0.3496], ["O", 0.8252, 0.3983, 0.1768], ["Si", 0.1696, 0.7439, 0.058], ["O", 0.2306, 0.1706, 0.8713], ["Si", 0.8618, 0.9621, 0.2967], ["Si", 0.1735, 0.8256, 0.462], ["O", 0.8863, 0.8346, 0.3531], ["O", 0.1425, 0.0557, 0.1916], ["O", 0.5699, 0.1491, 0.3879], ["O", 0.6778, 0.7818, 0.1726], ["N", 0.0532, 0.6633, 0.0065], ["O", 0.8121, 0.4143, 0.7256], ["Si", 0.6456, 0.1317, 0.7022], ["Si", 0.3175, 0.7063, 0.6468], ["O", 0.3527, 0.324, 0.0743], ["O", 0.2147, 0.3162, 0.2396], ["O", 0.2421, 0.9553, 0.806], ["O", 0.9085, 0.6687, 0.1816], ["O", 0.421, 0.9915, 0.3346], ["Si", 0.5057, 0.9238, 0.2548], ["O", 0.9617, 0.406, 0.562], ["Si", 0.4006, 0.121, 0.6164], ["O", 0.34, 0.6002, 0.3603], ["Si", 0.4556, 0.5311, 0.3229], ["N", 0.3086, 0.2183, 0.6715], ["O", 0.6076, 0.413, 0.1339], ["Si", 0.5854, 0.8198, 0.4832], ["O", 0.7676, 0.5108, 0.5331], ["O", 0.1859, 0.9438, 0.3959], ["O", 0.2896, 0.7833, 0.5297], ["Ti", 0.8825, 0.6454, 0.3309], ["N", 0.1495, 0.3576, 0.4485], ["Si", 0.1263, 0.2796, 0.3322], ["O", 0.599, 0.016, 0.2201], ["N", 0.6438, 0.6023, 0.0102], ["Si", 0.1524, 0.981, 0.0826], ["N", 0.1997, 0.6278, 0.162], ["Si", 0.12, 0.5435, 0.0708], ["O", 0.0878, 0.0276, 0.9613], ["O", 0.6212, 0.944, 0.5107], ["O", 0.1151, 0.855, 0.1178], ["O", 0.3978, 0.1945, 0.2514], ["O", 0.0348, 0.4613, 0.1319], ["Si", 0.6941, 0.714, 0.9219], ["Si", 0.487, 0.497, 0.5814], ["Si", 0.3335, 0.4259, 0.9788], ["Si", 0.3658, 0.8814, 0.0237], ["O", 0.2061, 0.4785, 0.9955], ["Si", 0.2302, 0.6495, 0.2935], ["N", 0.4002, 0.7768, 0.7378], ["N", 0.0608, 0.817, 0.5419], ["Ti", 0.2912, 0.297, 0.5277], ["O", 0.7298, 0.6192, 0.8283], ["O", 0.4312, 0.5143, 0.0175], ["O", 0.1416, 0.1534, 0.3807], ["Ti", 0.554, 0.6848, 0.722], ["Si", 0.2119, 0.041, 0.9052], ["O", 0.6543, 0.9321, 0.0095], ["N", 0.7687, 0.0379, 0.3729], ["Si", 0.6197, 0.7017, 0.2636], ["N", 0.2882, 0.7715, 0.998], ["N", 0.3598, 0.1599, 0.4773]]}, "run_times": ["r²SCAN and HSE06 on the channel's crystal in our DFT code (8 atoms): 8 s on 16 vCPUs (Intel Xeon).", "melt, quench and vibrations of the glass with PET-MAD, 6 runs (115 atoms): 1,601 to 1,998 s each on 4 vCPUs (Intel Xeon).", "r²SCAN relaxation of the glass in our DFT code, 6 runs (115 atoms): 264 to 386 s each on 16 vCPUs (Intel Xeon).", "levels of the glass in our DFT code, once with HSE06 and twice with dielectric-dependent PBE0, 6 runs (115 atoms): 275 to 444 s each on 16 vCPUs (Intel Xeon).", "melt and quench of the insulator on the channel with PET-MAD, 10 runs (288 atoms): 692 to 4,522 s each on 16 vCPUs (AMD EPYC, Intel Xeon).", "r²SCAN relaxation of the stack in our DFT code, 10 runs (384 atoms): 198 to 765 s each on 16 vCPUs (Intel Xeon)."]}